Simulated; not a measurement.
{"formula": "LiTaO3", "space_group": "Pnma", "property": "point defect", "of": {"defect": "interstitial Li"}, "method": {"name": "DD-RSH-CAM supercell at one k-point, with the atoms held where r²SCAN left them after a search in PBEsol, and corrected for its size", "program": "VASP 6.6.1, with our DFT code for the band gap and the permittivities, and pydefect 0.10.1 for the correction"}, "notes": ["Charges from +1 to −1 were calculated, in a supercell of 80 atoms whose images lie 9.9 Å apart. There, at one mean-value k-point, away from Γ, VASP relaxed six defect structures with PBEsol, and then, with r²SCAN, the best at each charge that the defect held. A relaxation stops, often at its first step in the second functional, once it is predicted to gain under 4 meV more in the first or 8 meV in the second, and that gain is counted. One that runs out of steps may have up to 50 meV left. The size correction (after Kumagai and Oba) uses a static permittivity of 19 to 76 by axis.", "Only its likeliest places were calculated, so a lower one may have been missed. Only the nearest neighbours are listed, so longer bonds may be left out.", "A shallow level's depth isn't the hybrid's own, since the model takes its mass and permittivity from the study in r²SCAN.", "The remaining notes are on the crystal's structure and ground state.", "In a wide-gap oxide of Ti, V, Nb, Ta, Mo or W, the gap in r²SCAN is typically 0 to 15% below the measured edge of absorption, by our tests."], "caution": "Some of these results are doubtful; see the notes after them.", "values": {"host_band_gap_eV": 5.43, "stable_charges": [1, 0], "transition_levels": [{"charges": "+1/0", "above_valence_band_eV": 5.43, "below_conduction_band_eV": 0.0, "kind": "shallow donor"}]}, "structure": {"cell": {"a": 5.076, "b": 8.499, "c": 4.702}, "sites": [["Li", "4a", 0, 0, 0], ["Ta", "4c", 0.0564, 0.25, 0.4431], ["O", "4c", 0.3917, 0.25, 0.6924], ["O", "8d", 0.2022, 0.6023, 0.7068]], "relaxed_in": "r²SCAN", "starting_structure": "a calculated one from the Materials Project"}, "ground_state": {"method": "r²SCAN", "program": "our DFT code", "energy_above_hull_meV_per_atom": 111, "magnetic_order": "none"}, "notes_on_the_results": {"notes": ["VASP then ran DD-RSH-CAM on two of the defect's structures and on the perfect cell, with the atoms held. Those are the states that were stable in r²SCAN or might become so, and the hybrid hasn't tested any other charge. The valence-band top is the perfect cell's highest level, moved by r²SCAN's step from its k-point to the true top, and the gap of 5.4 eV is DD-RSH-CAM's by our DFT code. These values leave out spin–orbit coupling, which hardly changes the ground state's gap. DD-RSH-CAM's share of exact exchange falls from 100% at short range to 22% at long range, which is the inverse of the crystal's electronic permittivity, and is half way between at 0.3 Å. Where a band edge is made of d levels whose shell isn't full, DD-RSH-CAM's gap can be far too wide: by 1 to 3 eV in the monoxides from MnO to NiO (Liu et al., 2020, J. Phys.: Condens. Matter 32, 015502). In our tests it is 0.7 eV too wide in TiO₂, whose shell is empty, and in LiCoO₂, whose cobalt has no moment, it is 6.5 eV where HSE06 gives 4.2.", "As the Fermi level rises through the gap, the defect's charge goes from +1 to 0. (+1/0) is shallow: no deeper state of its electron was found, and a hydrogen-like model with a calculated band mass of 1.1 free-electron masses binds it by under 0.01 eV. No negative state was found to be stable in the gap.", "Counting from the valence-band top, the study from r²SCAN's energies, in HSE06's gap of 4.2 eV, has (+1/0) shallow, under 0.01 eV from the conduction-band bottom by a hydrogen-like model.", "At a charge of +1, it has 4 O at 1.82 to 2.00 Å and 1 Li at 2.18 Å, and one Li atom has moved 1.1 Å away from it.", "In DD-RSH-CAM some of the charge is in a band at a charge of 0, so that state is left out.", "These further numbers aren't settled. A state at a charge of 0 isn't counted, since some of the charge is in a band. If it is counted, then by DD-RSH-CAM's own states, at +1 and 0, (+1/0) lies 0.22 eV below the conduction-band bottom. The energy of so spread an electron depends on the cell. At its one k-point, the perfect crystal's lowest empty level lies 0.10 eV above the conduction-band bottom, and the electron gains up to 0.42 eV by exchange with itself.", "The remaining notes are on the crystal's structure and ground state.", "The crystal lies 111 meV per atom above another structure of this formula, a measured one (COD 2101846) in space group R3c."], "on_the_method": {"known_error": "This sort of defect wasn't checked systematically, but donors' levels deeper than 0.1 eV were 0.4 eV from measured ones on average, and anion vacancies' 0.2 eV."}}, "run_times": {"this_property": ["Our DFT code, r²SCAN DFPT permittivity and Born charges with their ground state (20 atoms, 48 k-points, further k-points of its own for the field's response): 10 s on 16 vCPUs (AMD EPYC).", "Our DFT code, RPA@r²SCAN dielectric matrix at one q-point with its ground state (20 atoms, 4 k-points, 846 empty bands, 150 eV screening cutoff): 29 s on 16 vCPUs (Intel Xeon).", "Our DFT code, DD-RSH-CAM single point (20 atoms, 32 k-points): 65 s on 16 vCPUs (Intel Xeon).", "Our DFT code, r²SCAN single point (20 atoms, 48 k-points): 11 s on 4 vCPUs (AMD EPYC).", "Our DFT code, HSE06 single point (20 atoms, 32 k-points): 26 s on 16 vCPUs (AMD EPYC).", "Our DFT code, r²SCAN single point with band energies (20 atoms, 108 k-points, bands at 4 k-points): 16 s on 4 vCPUs (Intel Xeon Platinum 8488C).", "Our DFT code, r²SCAN DFPT Γ-point phonons, permittivity and Born charges with their ground state (20 atoms, 48 k-points, 192-point k-mesh for the field's response in a reduced basis): 4.0 min on 16 vCPUs (AMD EPYC).", "pydefect, finite-size charge corrections, 10 runs: 2 to 3 s each on 4 vCPUs, summing to 23 s.", "Its runs, timed or not, include those on the perfect crystal, and the semilocal search for the defect's structures."]}}